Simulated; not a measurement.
{"formula": "SnGeTe2", "space_group": "Pm", "property": "surface energy and band edges", "of": {"face": "(1 1 0)", "terminations": ["SnTe2, with Ge at 0.20 Å beneath it as cut", "Ge, with SnTe2 at 0.20 Å beneath it as cut"]}, "method": {"name": "r²SCAN+rVV10 on a slab", "program": "dft"}, "notes": ["The cut breaks 5.2 Sn–Te (3.03 to 3.20 Å) and 2.6 Ge–Te (2.85 Å) bonds per nm², besides 2.6 Ge–Te (3.41 Å) contacts, for the two new faces together.", "The slab's two sides differ, so its energy and stress are their means, and any pair of numbers is in the order of the terminations.", "The slab is bare and stoichiometric. A learned potential (PET-OMat) chose its cut.", "The values leave out spin–orbit coupling.", "The remaining notes are on the crystal's structure and ground state.", "With spin–orbit coupling a gap in r²SCAN+rVV10 is usually too narrow, so it needn't be nearer the real one than the gap without."], "caution": "Some of these results are doubtful; see the notes after them.", "structure": {"cell": {"a": 4.478, "b": 4.32, "c": 6.234, "beta": 92.43}, "sites": [["Sn", "1a", 0, 0, 0], ["Ge", "1b", 0.4589, 0.5, 0.5198], ["Te", "1a", 0.0429, 0, 0.4858], ["Te", "1b", 0.5253, 0.5, 0.9706]], "relaxed_in": "r²SCAN+rVV10", "starting_structure": "an ordered model of a disordered alloy, made by putting other elements into a structure from the Materials Project or the Crystallography Open Database and relaxing it with the learned potential PET-OMat", "slab": {"atoms": 28, "thickness_A": 21.8, "surface_cell": {"a": 6.22, "b": 6.23, "gamma": 91.7}}}, "values": {"mean_surface_energy_J_per_m2": null, "ionisation_energy_eV": null, "electron_affinity_eV": null}, "ground_state": {"method": "r²SCAN+rVV10", "program": "dft", "energy_above_hull_meV_per_atom": 34, "magnetic_order": "none"}, "notes_on_the_results": {"notes": ["As cut, the slab seems to have an electric field inside, from a polar cut or from charge that passes between its sides, and it wasn't relaxed. Another termination of this face needn't have one. Such a field tilts a slab's levels, and makes its energy depend on its thickness. So its figures are unreliable, and none is given as a value.", "The remaining notes are on the crystal's structure and ground state.", "In r²SCAN+rVV10, a gap as narrow as this crystal's is often half the real one, or less."], "on_the_method": {"known_error": "None applies, since it gives no value."}}, "run_times": {"this_property": ["The learned potential PET-OMat, first guess at the structure, which DFT may not use (4 atoms): 8 s on 4 vCPUs (Intel Xeon).", "The learned potential PET-OMat, screening and relaxations of candidate slabs, 6 runs (at most 128 atoms): from 26 s (1 face) to 1.8 min (13 faces) on 16 vCPUs, summing to 4.3 min.", "r²SCAN+rVV10 single point, 18 runs: from 13 s (32 atoms, 6 k-points, cell with vacuum) to 78 s (48 atoms, 20 k-points, cell with vacuum) on 16 vCPUs (AMD EPYC), summing to 10 min.", "r²SCAN+rVV10 single point, 6 runs: from 11 s (4 atoms, 280 k-points) to 30 s (8 atoms, 160 k-points) on 4 vCPUs, summing to 1.8 min.", "r²SCAN+rVV10 relaxation in a fixed cell, 4 runs (12 k-points, cell with vacuum): from 52 s (32 atoms, 7 steps) to 91 s (32 atoms, 5 steps) on 16 vCPUs, summing to 4.9 min.", "r²SCAN+rVV10 single point with band energies, 2 runs (48 atoms, 20 k-points, bands at 20 k-points, cell with vacuum): 1.9 to 2.3 min each on 16 vCPUs (AMD EPYC).", "r²SCAN+rVV10 single point with band energies, 2 runs (4 atoms, bands at 1 k-point): 9 s (144 k-points) and 9 s (168 k-points) on 4 vCPUs (AMD EPYC).", "HSE06 single point with band energies, 3 runs (4 atoms, 144 k-points, bands at 5 k-points): 19 to 25 s each on 16 vCPUs (AMD EPYC), summing to 64 s.", "HSE06 single point, 2 runs (32 atoms, 6 k-points, cell with vacuum): 13 to 15 min each on 16 vCPUs (AMD EPYC).", "Together these used 14 vCPU-hours.", "These runs were for 9 cuts of its faces together."]}}